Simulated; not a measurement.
{"formula": "Y4Sc3", "space_group": "R-3", "property": "plasma frequency and Fermi velocity", "method": {"name": "r²SCAN", "program": "The DFT code and BoltzTraP2 26.3.1", "known_error": "In our tests on 28 metals, its plasma frequencies missed the measured ones by 13% in the median and were mostly too high, most of all in the magnets Fe and FeSn, at 1.7 and 2.6 times the measured."}, "notes": ["BoltzTraP2 interpolated the bands from 5748 irreducible k-points. The sums over the Fermi surface are at 300 K, without spin–orbit coupling. The plasma frequency is Drude's, unscreened. All electrons are taken to have one mean free path λ, which isn't calculated. Correlations that make electrons heavier are left out.", "These are the figures of the magnetic order that is given, and can change much with that order."], "caution": "The crystal's structure or ground state is in some doubt; see the notes after the results.", "values": {"plasma_frequency_eV": 1.48, "rms_fermi_velocity_1e5_m_per_s": 1.43, "resistivity_times_mean_free_path_1e-16_ohm_m2": 34.9, "lowest_plasma_frequency_eV": 1.38, "highest_plasma_frequency_eV": 1.65, "resistivity_times_mean_free_path_along_best_axis_1e-16_ohm_m2": 30.2, "resistivity_times_mean_free_path_along_worst_axis_1e-16_ohm_m2": 37.8, "spin_polarisation_of_current_percent": 12}, "structure": {"cell": {"a": 14.551, "c": 6.776}, "sites": [["Y", "3a", 0, 0, 0], ["Y", "3b", 0, 0, 0.5], ["Y", "18f", 0.0537, 0.2485, 0.2045], ["Sc", "18f", 0.056, 0.2439, 0.7046]], "relaxed_in": "r²SCAN", "starting_structure": "a calculated one from the Alexandria database"}, "ground_state": {"method": "r²SCAN", "program": "dft", "energy_above_hull_meV_per_atom": 111, "magnetic_order": "ferromagnetic", "kind_of_order_is_decided_in_this_method": false}, "notes_on_the_results": {"notes": ["The plasma frequency is 1.38 eV in the ab plane and 1.65 along c, with a root mean square of 1.48.", "The resistivity times λ is 37.8 × 10⁻¹⁶ Ω m² in the ab plane and 30.2 along c, with a harmonic mean of 34.9.", "The mean plasma frequency is 1.11 eV for the majority spin and 0.98 eV for the minority spin, which add in squares. In these sums the two spins have 0.78 and 0.43 states per eV and atom, with root-mean-square velocities of 1.33 and 1.58 × 10⁵ m/s. With one relaxation time, the current's spin polarisation is 12%, in favour of the majority spin.", "The remaining notes are on the crystal's structure and ground state.", "The magnetic order is undecided, since the lowest states are too close to rank with confidence. DFT often gives a metal weak moments that the real one lacks, so this one's may not be real."]}, "run_times": {"this_property": ["r²SCAN single point with band energies, 23 runs (14 atoms, 256 k-points, spin-polarised): from 49 s to 4.8 min (both of those: bands at 320 k-points) on 16 vCPUs, summing to 40 min.", "BoltzTraP2, band interpolation and Boltzmann transport, 5 runs (14 atoms): from 4 s (30 bands, 37 irreducible k-points) to 25 s (31 bands, 1,853 irreducible k-points) on 4 vCPUs (Intel Xeon), summing to 48 s.", "BoltzTraP2, band interpolation and Boltzmann transport (14 atoms, 31 bands, 5,748 irreducible k-points): 3.3 min on 32 vCPUs (AMD EPYC).", "Together these used 13 vCPU-hours."]}}